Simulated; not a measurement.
{"formula": "BaCuInSe3", "space_group": "Cmcm", "property": "Bader charges", "method": {"name": "r²SCAN+rVV10, with Bader's analysis of the density", "program": "our DFT code", "known_error": "In our tests on over 100 crystals, our DFT code's and VASP's mean charges of an element differed by 0.01 e in the median, and by about 0.3 e at most, in perchlorates, where our DFT code's match a calculation with all the electrons."}, "notes": ["A Bader charge is not an oxidation state: in a salt it's usually smaller, and in an alloy it also counts how the atoms share the space.", "Our own script averages the atoms' charges, and gives any maximum of the density on a bond between two like atoms of a non-metal or metalloid to those atoms.", "The remaining notes are on the crystal's structure and ground state.", "r²SCAN+rVV10 puts Cu's and Ag's filled d levels too high, so such a compound's gap is typically 0.6 to 1.1 eV too narrow, and can close."], "structure": {"cell": {"a": 4.119, "b": 13.464, "c": 10.62}, "sites": [["Ba", "4c", 0, 0.2519, 0.25], ["Cu", "4c", 0, 0.541, 0.25], ["In", "4a", 0, 0, 0], ["Se", "4c", 0, 0.9384, 0.25], ["Se", "8f", 0, 0.3663, 0.5507]], "relaxed_in": "r²SCAN+rVV10", "starting_structure": "a calculated one from the Open Quantum Materials Database"}, "values": {"mean_charges_e": {"Ba": 1.43, "Cu": 0.33, "In": 1.26, "Se": -1.01}, "mean_basin_volumes_Å3": {"Ba": 26.3, "Cu": 14.1, "In": 16.6, "Se": 30.1}}, "ground_state": {"method": "r²SCAN+rVV10", "program": "our DFT code", "energy_above_hull_meV_per_atom": 48, "magnetic_order": "none"}, "run_times": {"this_property": ["Our DFT code, r²SCAN+rVV10 single point with Bader charges (12 atoms, 144 k-points): 41 s on 4 vCPUs (AMD EPYC)."]}}